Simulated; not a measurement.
{"formula": "CoS", "space_group": "C2/m", "property": "Bader charges", "method": {"name": "r²SCAN+rVV10, with Bader's analysis of the density", "program": "our DFT code", "known_error": "In our tests on over 100 crystals, our DFT code's and VASP's mean charges of an element differed by 0.01 e in the median, and by about 0.3 e at most, in perchlorates, where our DFT code's match a calculation with all the electrons."}, "notes": ["A Bader charge is not an oxidation state: in a salt it's usually smaller, and in an alloy it also counts how the atoms share the space.", "Our own script averages the atoms' charges, and gives any maximum of the density on a bond between two like atoms of a non-metal or metalloid to those atoms.", "Electrons between the atoms, as in an electride, count as an atom's unless the density has a maximum there.", "The remaining notes are on the crystal's structure and ground state.", "Without a U, r²SCAN+rVV10 can turn an insulating sulfide or selenide with moments into a metal, as r²SCAN did GaV₄S₈ in our tests, though most such metals had no gap in HSE06 either.", "r²SCAN+rVV10 can give a metal moments that are too large, or that the real one lacks, and can choose the wrong order."], "caution": "The crystal's structure or ground state is in some doubt; see the notes after the results.", "values": {"mean_charges_e": {"Co": 0.66, "S": -0.66}, "mean_basin_volumes_Å3": {"Co": 11.2, "S": 21.9}}, "structure": {"cell": {"a": 6.372, "b": 3.527, "c": 6.287, "beta": 110.2}, "sites": [["Co", "4i", 0.1185, 0, 0.3716], ["S", "4i", 0.246, 0, 0.7457]], "relaxed_in": "r²SCAN+rVV10", "starting_structure": "a calculated one from the Alexandria database"}, "ground_state": {"method": "r²SCAN+rVV10", "program": "our DFT code", "energy_above_hull_meV_per_atom": 145, "magnetic_order": "antiferromagnetic"}, "notes_on_the_results": {"notes": ["The remaining notes are on the crystal's structure and ground state.", "The crystal's relaxation began in space group R-3m with 4 atoms in the primitive cell, and didn't keep that symmetry.", "The crystal lies 145 meV per atom above another structure of this formula, one from our own calculations in space group F-43m."]}, "run_times": {"this_property": ["Our DFT code, r²SCAN+rVV10 single point with Bader charges (8 atoms, 768 k-points, spin-polarised): 44 s on 16 vCPUs (Intel Xeon)."]}}